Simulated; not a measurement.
{"formula": "CuMnVS4", "space_group": "Imma", "property": "phonon spectrum", "method": {"name": "harmonic phonons by finite displacements in r²SCAN", "program": "The DFT code for the forces and phonopy 4.13 for the interpolation, with our own scripts for the force constants and sums", "known_error": "In our tests on crystals that r²SCAN makes magnetic metals, the highest optical frequency at Γ, without any longitudinal shift, was typically 4% from the measured one and at worst 19% (12 crystals), but it gave a stable ferromagnet (hcp Co) a large imaginary mode in two programs."}, "notes": ["The force constants are from frozen waves at 5 distinct wavevectors, on a superlattice that is at least 13 Å across.", "The electrons are smeared by 0.15 eV, which weakens any anomaly that comes from the Fermi surface.", "The sums over the modes are given whether or not the crystal survives to each temperature, and leave out anharmonicity, thermal expansion, the electrons' part and the spins' part.", "The k-points can move a metal's low modes far: in our tests a denser mesh raised one by half in one metal, and made a large imaginary one real in another.", "An instability that the Fermi surface causes between the calculated wavevectors could be missed, as could a weak one to a uniform strain.", "The Debye temperature is that of a Debye spectrum with the same mean frequency, and can lie far from the usual one, which rests on the sound waves.", "The dispersion's lines are in the reciprocal axes of the conventional cell, and run from Γ up to the wave that doubles the primitive cell. A point with * is interpolated, which is least sure for the lowest branches, and can make a real mode imaginary.", "Wavevectors q are in the reciprocal axes of the conventional cell.", "The remaining notes are on the crystal's structure and ground state.", "Without a U, r²SCAN can turn an insulating sulfide or selenide with moments into a metal, as r²SCAN did GaV₄S₈ in our tests, though most such metals had no gap in HSE06 either.", "r²SCAN can give a metal moments that are too large, or that the real one lacks, and can choose the wrong order."], "values": {"has_imaginary_modes": false, "highest_frequency_cm-1": 392, "optical_frequencies_at_gamma_cm-1": [106, 118, 123, 125, 126, 128, 129, 131, 142, 166, 168, 187, 206, 209, 212, 218, 224, 226, 227, 231, 247, 253, 259, 267, 269, 272, 280, 280, 285, 296, 299, 330, 333, 333, 354, 356, 365, 385, 390], "frequencies_at_zone_boundary_cm-1": {"q = (0, 1/2, 1/2)": [67, 70, 94, 95, 97, 120, 126, 126, 136, 152, 159, 162, 167, 168, 175, 190, 206, 206, 216, 218, 225, 226, 231, 249, 254, 260, 266, 267, 270, 271, 290, 291, 292, 292, 335, 340, 342, 345, 352, 366, 377, 392], "q = (1/2, 0, 1/2)": [72, 72, 82, 90, 110, 121, 122, 125, 126, 145, 154, 158, 164, 175, 175, 202, 208, 209, 218, 227, 232, 233, 239, 249, 251, 253, 254, 263, 266, 271, 279, 283, 290, 293, 329, 330, 335, 349, 350, 364, 381, 386], "q = (1/2, 1/2, 0)": [75, 75, 98, 98, 110, 110, 125, 125, 145, 145, 157, 157, 160, 160, 180, 180, 206, 206, 216, 216, 238, 238, 249, 249, 255, 255, 260, 260, 274, 274, 282, 282, 286, 286, 336, 336, 344, 344, 366, 366, 367, 367], "q = (0, 0, 1)": [83, 88, 100, 106, 111, 123, 128, 129, 132, 149, 150, 162, 170, 171, 173, 175, 178, 208, 217, 218, 219, 222, 228, 246, 260, 262, 266, 275, 275, 280, 282, 284, 287, 294, 329, 333, 349, 355, 361, 365, 374, 374]}, "dispersion_cm-1": {"(ζ, 0, 0)": {"ζ = 0": [0, 0, 0, 106, 118, 123, 125, 126, 128, 129, 131, 142, 166, 168, 187, 206, 209, 212, 218, 224, 226, 227, 231, 247, 253, 259, 267, 269, 272, 280, 280, 285, 296, 299, 330, 333, 333, 354, 356, 365, 385, 390], "ζ = 1/2*": [68, 81, 98, 104, 108, 118, 118, 120, 124, 133, 139, 154, 165, 183, 193, 204, 205, 207, 217, 219, 227, 231, 237, 247, 254, 255, 257, 265, 269, 276, 279, 281, 287, 292, 330, 331, 341, 343, 351, 366, 379, 384], "ζ = 1": [83, 88, 100, 106, 111, 123, 128, 129, 132, 149, 150, 162, 170, 171, 173, 175, 178, 208, 217, 218, 219, 222, 228, 246, 260, 262, 266, 275, 275, 280, 282, 284, 287, 294, 329, 333, 349, 355, 361, 365, 374, 374]}, "(0, ζ, 0)": {"ζ = 0": [0, 0, 0, 106, 118, 123, 125, 126, 128, 129, 131, 142, 166, 168, 187, 206, 209, 212, 218, 224, 226, 227, 231, 247, 253, 259, 267, 269, 272, 280, 280, 285, 296, 299, 330, 333, 333, 354, 356, 365, 385, 390], "ζ = 1/2*": [69, 78, 98, 101, 111, 121, 123, 123, 132, 133, 140, 160, 165, 176, 187, 200, 204, 210, 216, 216, 216, 229, 231, 247, 248, 260, 261, 275, 278, 278, 287, 288, 289, 293, 336, 339, 342, 344, 355, 369, 373, 391], "ζ = 1": [83, 88, 100, 106, 111, 123, 128, 129, 132, 149, 150, 162, 170, 171, 173, 175, 178, 208, 217, 218, 219, 222, 228, 246, 260, 262, 266, 275, 275, 280, 282, 284, 287, 294, 329, 333, 349, 355, 361, 365, 374, 374]}, "(0, 0, ζ)": {"ζ = 0": [0, 0, 0, 106, 118, 123, 125, 126, 128, 129, 131, 142, 166, 168, 187, 206, 209, 212, 218, 224, 226, 227, 231, 247, 253, 259, 267, 269, 272, 280, 280, 285, 296, 299, 330, 333, 333, 354, 356, 365, 385, 390], "ζ = 1/2*": [50, 51, 87, 110, 118, 119, 121, 123, 123, 124, 149, 150, 160, 173, 196, 197, 203, 216, 217, 221, 221, 227, 230, 236, 250, 252, 270, 271, 279, 279, 284, 287, 290, 291, 331, 332, 342, 352, 359, 364, 382, 385], "ζ = 1": [83, 88, 100, 106, 111, 123, 128, 129, 132, 149, 150, 162, 170, 171, 173, 175, 178, 208, 217, 218, 219, 222, 228, 246, 260, 262, 266, 275, 275, 280, 282, 284, 287, 294, 329, 333, 349, 355, 361, 365, 374, 374]}}, "density_of_states": {"bin_width_cm-1": 20, "percent_of_modes": [0, 0, 1, 3, 4, 6, 9, 6, 6, 4, 9, 7, 8, 9, 9, 0, 6, 6, 5, 2]}, "mean_frequency_cm-1": 225, "mean_frequency_by_element_cm-1": {"Cu": 145, "Mn": 207, "V": 188, "S": 259}, "debye_temperature_of_the_mean_frequency_K": 432, "widest_gap_cm-1": 30, "branch_groups": [{"branches": 34, "range_cm-1": [0, 299], "kinetic_energy_percent": {"S": 51, "Cu": 17, "Mn": 16, "V": 16}}, {"branches": 8, "range_cm-1": [329, 392], "kinetic_energy_percent": {"S": 83}}], "zero_point_energy_meV_per_atom": 41.9, "vibrational_free_energy_meV_per_atom": {"50 K": 42, "100 K": 39, "200 K": 26, "298 K": 3, "600 K": -108, "1000 K": -315}, "vibrational_entropy_J_per_K_mol_atoms": {"50 K": 1.6, "100 K": 6.9, "200 K": 18.1, "298 K": 26.6, "600 K": 43.0, "1000 K": 55.6}, "isochoric_heat_capacity_J_per_K_mol_atoms": {"50 K": 4.0, "100 K": 11.9, "200 K": 19.8, "298 K": 22.4, "600 K": 24.3, "1000 K": 24.7}, "isochoric_specific_heat_at_298_K_J_per_g_K": 0.526, "mean_on_site_force_constant_N_per_m": {"Cu": 93, "Mn": 159, "V": 126, "S": 139}, "rms_displacement_along_one_axis_at_298_K_Å": {"Cu": 0.094, "Mn": 0.08, "V": 0.091, "S": 0.083}, "rms_displacement_along_one_axis_at_0_K_Å": {"Cu": 0.046, "Mn": 0.043, "V": 0.047, "S": 0.049}, "rms_displacement_by_axis_at_298_K_Å": {"Cu": {"a": 0.094, "b": 0.094, "c": 0.093}, "Mn": {"a": 0.082, "b": 0.079, "c": 0.08}, "V": {"a": 0.102, "b": 0.087, "c": 0.082}, "S": {"a": 0.082, "b": 0.083, "c": 0.084}}}, "structure": {"cell": {"a": 6.812, "b": 7.051, "c": 10}, "sites": [["Cu", "4e", 0, 0.25, 0.6289], ["Mn", "4a", 0, 0, 0], ["V", "4c", 0.25, 0.25, 0.25], ["S", "8h", 0, 0.011, 0.241], ["S", "8i", 0.2371, 0.25, 0.0073]], "relaxed_in": "r²SCAN", "starting_structure": "a calculated one from the Alexandria database"}, "ground_state": {"method": "r²SCAN", "program": "dft", "energy_above_hull_meV_per_atom": 0, "magnetic_order": "ferromagnetic"}, "notes_on_the_results": {"notes": ["The zone's boundary is listed only where a wave doubles the cell. The softest mode there has 39% of its kinetic energy on S, 29% on V, 20% on Cu and 12% on Mn. V moves furthest.", "The forces are those of its calculated ferromagnetic order at 0 K."]}, "run_times": {"this_property": ["r²SCAN single point, 65 runs (spin-polarised): from 18 s (14 atoms, 6×6×6 k-mesh) to 2.4 min (28 atoms, 108 k-points) on 16 vCPUs (AMD EPYC), summing to 97 min.", "phonopy, phonon spectrum and thermal properties from given force constants (14 atoms): 1 s on 4 vCPUs (AMD EPYC).", "phonopy, phonon density of states from given force constants (14 atoms): 1 s on 4 vCPUs (AMD EPYC).", "phonopy, phonon dispersion from given force constants (14 atoms): 1 s on 4 vCPUs (AMD EPYC).", "Together these used 26 vCPU-hours."]}}